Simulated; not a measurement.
{"formula": "ZnCl2", "space_group": "P4_2/nmc", "property": "spin–orbit splittings at the band edges", "method": {"name": "r²SCAN with spin–orbit coupling", "program": "dft", "known_error": "In our tests on 11 semiconductors with no atom heavier than tellurium, r²SCAN's split-off energies were typically 5% under the measured ones (in Carrier and Wei, arXiv:cond-mat/0403409), while its gaps are usually too narrow, and its spin splittings have had only one test against measurement (Sakano et al., arXiv:1205.3005)."}, "notes": ["The bands, and so the gap, were made self-consistent with spin–orbit coupling, with no atom moved.", "The crystal has an inversion, which with time reversal keeps every level twofold, so no band's spins are split.", "The remaining notes are on the crystal's structure and ground state.", "The gap of a halide in r²SCAN+rVV10 is typically 25 to 35% too narrow, by our tests."], "caution": "Some of these results are doubtful; see the notes after them.", "values": {"r²SCAN_gap_without_the_coupling_eV": 4.48, "r²SCAN_gap_with_the_coupling_eV": 4.45, "valence_top_at": "Γ", "conduction_bottom_at": "Γ", "valence_spin_splitting_meV": 0, "valence_spin_splitting_coefficient_α_eV_Å": 0, "conduction_spin_splitting_meV": 0, "conduction_spin_splitting_coefficient_α_eV_Å": 0}, "structure": {"origin_choice": 2, "cell": {"a": 3.661, "c": 10.553}, "sites": [["Zn", "2a", 0.75, 0.25, 0.75], ["Cl", "4d", 0.25, 0.25, 0.1222]], "relaxed_in": "r²SCAN+rVV10", "starting_structure": "a calculated one from the Materials Project"}, "ground_state": {"method": "r²SCAN+rVV10", "program": "dft", "energy_above_hull_meV_per_atom": 0, "magnetic_order": "none"}, "notes_on_the_results": {"notes": ["Without the coupling, the valence edge at Γ has three levels within 137 meV. With it, the second pair of levels there lies 43 meV lower than the first, and the third 184 meV lower. The closest fit to one threefold level has a split-off energy of 94 meV. That doesn't count as a value, since without the coupling another level lies only 226 meV beyond them, and may be among those pairs.", "Without the coupling, the conduction edge isn't a threefold level that lies clear of the other bands, so it gets no split-off energy."]}, "run_times": {"this_property": ["r²SCAN single point, 2 runs (6 atoms): 6 s (100 k-points) and 8 s (256 k-points) on 4 vCPUs (AMD EPYC).", "r²SCAN single point with band energies, 2 runs (6 atoms, 100 k-points): 5 s (bands at 3 k-points) and 9 s (bands at 63 k-points) on 4 vCPUs (AMD EPYC).", "r²SCAN+SOC single point with band energies (6 atoms, 100 k-points, with a search for the band edges over many further k-points): 6 s on 16 vCPUs (AMD EPYC).", "Together these used 3.5 vCPU-minutes."]}}